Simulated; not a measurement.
{"formula": "YCuOTe", "space_group": "P4/nmm", "property": "electronic permittivity and Born charges", "method": {"name": "HSE06 perturbation theory, with the ions held, on the structure from r²SCAN", "program": "dft", "known_error": "In our tests of HSE06 on 19 crystals without moments, the electronic permittivity was typically 2% from the measured one, and at worst 35% too low."}, "notes": ["The indices and the reflectance, at normal incidence, hold well below the gap and above the vibrations, and the polarisability is by Clausius and Mossotti's relation. A single permittivity is a mean over directions, and the single index and the reflectance follow from the mean electronic permittivity. The principal indices are listed lowest first, and the birefringence is their spread.", "Tensors have x along a and y in the plane of a and b, and a Born tensor is that of the atom at its site's listed position, with a row for each direction of the field.", "The structure's stability wasn't tested in HSE06.", "The values leave out spin–orbit coupling.", "The remaining notes are on the crystal's structure and ground state.", "r²SCAN puts Cu's and Ag's filled d levels too high, so such a compound's gap is typically 0.6 to 1.1 eV too narrow, and can close.", "With spin–orbit coupling a gap in r²SCAN is usually too narrow, so it needn't be nearer the real one than the gap without."], "structure": {"origin_choice": 2, "cell": {"a": 3.982, "c": 9.391}, "sites": [["Y", "2c", 0.25, 0.25, 0.3862], ["Cu", "2a", 0.75, 0.25, 0], ["O", "2b", 0.75, 0.25, 0.5], ["Te", "2c", 0.25, 0.25, 0.8141]], "relaxed_in": "r²SCAN", "starting_structure": "a calculated one from the Open Quantum Materials Database"}, "values": {"electronic_permittivity": 7.36, "refractive_index": 2.71, "principal_refractive_indices": [2.589, 2.773, 2.773], "birefringence": 0.185, "reflectance_below_the_gap": 0.213, "electronic_polarisability_Å3_per_formula_unit": 12.1, "electronic_permittivity_tensor": [[7.69, 0, 0], [0, 7.69, 0], [0, 0, 6.7]], "born_charges_e": [{"site": "Y", "mean": 4.52, "tensor": [[4.42, 0, 0], [0, 4.42, 0], [0, 0, 4.73]]}, {"site": "Cu", "mean": 0.81, "tensor": [[0.85, 0, 0], [0, 0.85, 0], [0, 0, 0.73]]}, {"site": "O", "mean": -3.22, "tensor": [[-2.98, 0, 0], [0, -2.98, 0], [0, 0, -3.69]]}, {"site": "Te", "mean": -2.11, "tensor": [[-2.29, 0, 0], [0, -2.29, 0], [0, 0, -1.77]]}]}, "ground_state": {"method": "r²SCAN", "program": "dft", "energy_above_hull_meV_per_atom": 43, "magnetic_order": "none"}, "run_times": {"this_property": ["HSE06 single point (8 atoms, 32 k-points): 9 s on 16 vCPUs (AMD EPYC).", "HSE06 DFPT permittivity and Born charges with their ground state (8 atoms, 32 k-points, 400-point k-mesh for the field's response in a reduced basis, 864-point k-mesh for the sum of the electric susceptibility, 18-point k-mesh for the exact exchange in that response): 6.3 min on 32 vCPUs (AMD EPYC).", "Together these used 3.4 vCPU-hours."]}}